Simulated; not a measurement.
{"series": "Ru(CH2CHCHCH2)* → Ru(CH2CHCHCH)* + H*, on the clean faces of conductors", "what_changes": "the face", "about": "These values are gathered from the members' own records, and the series may have further members that aren't given here. A pair of members is compared in the methods that have both. The methods disagree on it if two put it in opposite orders, each by more than any stated margin, and it's otherwise too close to tell if one is within that margin. Signs are counted likewise. A percentage is null where the mean size is within the margin. Agreement between methods doesn't show that they're right.", "quantities": [{"quantity": "the reaction's energy, in eV", "methods_and_checks": ["Plane-wave PAW DFT. rev-vdW-DF2 made the structures and vibrations, from starts that learned potentials proposed, and r²SCAN+rVV10, optB88-vdW and RPBE are single points on those structures. optB88-vdW is close kin to rev-vdW-DF2, so their agreement shows little, and RPBE has no dispersion, so it binds large fragments too weakly. A star marks what is adsorbed. Each fragment is alone in its cell on a clean face, where a film that grows is crowded and rough. Energies are electronic, with no zero-point energy unless they say so. Against 9 binding energies of H, O and small molecules on Ru, Rh and Ir, derived from measurements, the mean absolute error was 0.33 eV (29% of the mean size) in rev-vdW-DF2, 0.49 (43%) in r²SCAN+rVV10, 0.33 (29%) in optB88-vdW and 0.29 (25%) in RPBE. In rev-vdW-DF2, all of them were too strong. RPBE's error is mostly that of NH₃ and two alkanes, which it binds too weakly or not at all. In rev-vdW-DF2, 7 differences between them of over 0.2 eV (0.61 on average) were 25% off, and 100% had the right sign. So rev-vdW-DF2 missed our pass mark (0.2 eV and 25%, with differences under 50% off and 85% right in sign). Trends between faces are barely tested. No measured case had a halogen, a precursor or a large ligand, or was on Mo or a compound. In all 26 whole reactions that were checked against tabulated enthalpies (of metal halides, carbonyls and RuO₄), all four methods put the way from the gaseous precursor to the film too far uphill, by a mean 1.6 to 1.9 eV a molecule (47% to 57% of the mean size). Their spread doesn't show this error, and how it's shared among the steps is unknown."], "members": [{"member": "Ru(0001)", "rev-vdW-DF2": -0.28, "r²SCAN+rVV10": -0.3, "optB88-vdW": -0.22, "RPBE": -0.12}, {"member": "Ru(10-11)", "rev-vdW-DF2": -0.37, "r²SCAN+rVV10": -0.49, "optB88-vdW": -0.19, "RPBE": -0.26}, {"member": "Ru(10-15)", "rev-vdW-DF2": -0.27, "r²SCAN+rVV10": -0.36, "optB88-vdW": -0.21, "RPBE": -0.22}], "agreement": {"margin": 0.05, "all methods but RPBE": {"on_each_member's_sign": {"agree": 3, "disagree": 0}, "on_each_pair's_order": {"agree": 0, "disagree": 0, "too_close_to_tell": 3}}, "all methods": {"on_each_member's_sign": {"agree": 3, "disagree": 0}, "on_each_pair's_order": {"agree": 0, "disagree": 0, "too_close_to_tell": 3}}, "r²SCAN+rVV10 against rev-vdW-DF2": {"on_each_member's_sign": {"agree": 3, "disagree": 0}, "on_each_pair's_order": {"agree": 2, "disagree": 0, "too_close_to_tell": 1}, "mean_difference": -0.0767, "mean_absolute_difference_as_percent_of_the_mean_size": 25.0, "mean_absolute_difference_in_changes_between_members_as_percent_of_their_mean_size": 100.0}, "optB88-vdW against rev-vdW-DF2": {"on_each_member's_sign": {"agree": 3, "disagree": 0}, "on_each_pair's_order": {"agree": 0, "disagree": 0, "too_close_to_tell": 3}, "mean_difference": 0.1, "mean_absolute_difference_as_percent_of_the_mean_size": 32.6, "mean_absolute_difference_in_changes_between_members_as_percent_of_their_mean_size": 120.0}, "RPBE against rev-vdW-DF2": {"on_each_member's_sign": {"agree": 3, "disagree": 0}, "on_each_pair's_order": {"agree": 1, "disagree": 0, "too_close_to_tell": 2}, "mean_difference": 0.107, "mean_absolute_difference_as_percent_of_the_mean_size": 34.8, "mean_absolute_difference_in_changes_between_members_as_percent_of_their_mean_size": 110.0}}}, {"quantity": "the barrier, as the rise from the reactants to the highest of them, the top and the products, in eV", "methods_and_checks": ["Plane-wave PAW DFT. rev-vdW-DF2 made the structures and vibrations, from starts that learned potentials proposed, and r²SCAN+rVV10, optB88-vdW and RPBE are single points on those structures. optB88-vdW is close kin to rev-vdW-DF2, so their agreement shows little, and RPBE has no dispersion, so it binds large fragments too weakly. A star marks what is adsorbed. Each fragment is alone in its cell on a clean face, where a film that grows is crowded and rough. Energies are electronic, with no zero-point energy unless they say so. Against 15 barriers of small molecules on Ru, Rh, Ir and NiAl, derived from measurements (three are those of functionals that match molecular beams, one of them RPBE), the mean absolute error was 0.41 eV (46% of the mean size) in rev-vdW-DF2, 0.50 (55%) in r²SCAN+rVV10, 0.35 (39%) in optB88-vdW and 0.16 (18%) in RPBE. On average rev-vdW-DF2 put the 7 from the gas 0.56 eV (77%) too low, the 5 splittings on the surface 0.29 eV (31%) too low and the 3 recombinations 0.28 eV (22%) too high. In rev-vdW-DF2, 29 differences between them of over 0.2 eV (0.87 on average) were 58% off, and 86% had the right sign. So rev-vdW-DF2 missed our pass mark (0.2 eV and 25%, with differences under 50% off and 85% right in sign). RPBE met it. Trends between faces are barely tested. No measured case had a halogen, a precursor or a large ligand, or was on Mo or a silicide. In all 26 whole reactions that were checked against tabulated enthalpies (of metal halides, carbonyls and RuO₄), all four methods put the way from the gaseous precursor to the film too far uphill, by a mean 1.6 to 1.9 eV a molecule (47% to 57% of the mean size). Their spread doesn't show this error, and how it's shared among the steps is unknown."], "members": [{"member": "Ru(0001)", "rev-vdW-DF2": 0.35, "r²SCAN+rVV10": 0.37, "optB88-vdW": 0.4, "RPBE": 0.51}, {"member": "Ru(10-11)", "rev-vdW-DF2": 0.3, "r²SCAN+rVV10": 0.25, "optB88-vdW": 0.47, "RPBE": 0.42}, {"member": "Ru(10-15)", "rev-vdW-DF2": 0.58, "r²SCAN+rVV10": 0.58, "optB88-vdW": 0.65, "RPBE": 0.63}], "agreement": {"margin": 0.05, "all methods but RPBE": {"on_each_member's_sign": {"agree": 3, "disagree": 0}, "on_each_pair's_order": {"agree": 2, "disagree": 1}}, "all methods": {"on_each_member's_sign": {"agree": 3, "disagree": 0}, "on_each_pair's_order": {"agree": 2, "disagree": 1}}, "r²SCAN+rVV10 against rev-vdW-DF2": {"on_each_member's_sign": {"agree": 3, "disagree": 0}, "on_each_pair's_order": {"agree": 2, "disagree": 0, "too_close_to_tell": 1}, "mean_difference": -0.01, "mean_absolute_difference_as_percent_of_the_mean_size": 5.7, "mean_absolute_difference_in_changes_between_members_as_percent_of_their_mean_size": 25.0}, "optB88-vdW against rev-vdW-DF2": {"on_each_member's_sign": {"agree": 3, "disagree": 0}, "on_each_pair's_order": {"agree": 2, "disagree": 0, "too_close_to_tell": 1}, "mean_difference": 0.0967, "mean_absolute_difference_as_percent_of_the_mean_size": 23.6, "mean_absolute_difference_in_changes_between_members_as_percent_of_their_mean_size": 42.9}, "RPBE against rev-vdW-DF2": {"on_each_member's_sign": {"agree": 3, "disagree": 0}, "on_each_pair's_order": {"agree": 2, "disagree": 0, "too_close_to_tell": 1}, "mean_difference": 0.11, "mean_absolute_difference_as_percent_of_the_mean_size": 26.8, "mean_absolute_difference_in_changes_between_members_as_percent_of_their_mean_size": 39.3}}}]}